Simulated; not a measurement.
{"formula": "Tl5SbS4Cl2", "space_group": "Amm2", "property": "effective masses", "method": {"name": "r²SCAN+rVV10 without spin–orbit coupling or phonons, as the bare bands' conductivity masses, averaged over each edge's carriers at 300 K", "program": "The DFT code and BoltzTraP2 26.3.1", "known_error": "In our tests against HSE06 with spin–orbit coupling, r²SCAN's mean masses were 8% off for the electrons of 12 semiconductors and 13% off for the holes of nine, which were mostly too light."}, "notes": ["A carrier's mass is the harmonic mean over directions.", "The distance to the next band is the least at one k-point, among the states within 0.1 eV of the edge.", "Spin–orbit coupling on its heavy atoms can change the masses markedly.", "Coordinates of k are in the reciprocal axes of the conventional cell.", "The remaining notes are on the crystal's structure and ground state.", "Without spin–orbit coupling, the gap in r²SCAN+rVV10 of a halide of Tl or Pb is typically about 10% too narrow."], "caution": "The crystal's structure or ground state is in some doubt; see the notes after the results.", "structure": {"cell": {"a": 9.85, "b": 9.74, "c": 7.547}, "sites": [["Tl", "2a", 0, 0, 0], ["Tl", "8f", 0.2532, 0.1851, 0.4156], ["Sb", "2b", 0.5, 0, 0.8638], ["S", "4c", 0.2996, 0, 0.0333], ["S", "4e", 0.5, 0.1999, 0.6927], ["Cl", "4d", 0, 0.1993, 0.6959]], "relaxed_in": "r²SCAN+rVV10", "starting_structure": "a calculated one from the Alexandria database"}, "values": {"electron_mass_mₑ": 0.35, "electron_masses_by_direction_mₑ": {"along a": 0.19, "along b": 0.45, "along c": 0.91}, "electron_density_of_states_mass_mₑ": 0.64, "effective_density_of_conduction_states_at_300_K_per_cm3": 1.3e+19, "conduction_bottom_at": "near k = (0.5, 0.01, 0.46)", "distance_to_the_next_conduction_band_eV": 0.99, "hole_mass_mₑ": 0.58, "hole_masses_by_direction_mₑ": {"along a": 0.35, "along b": 0.76, "along c": 0.97}, "hole_density_of_states_mass_mₑ": 0.72, "effective_density_of_valence_states_at_300_K_per_cm3": 1.5e+19, "valence_top_at": "zone-boundary point k = (0, 1, 0)", "distance_to_the_next_valence_band_eV": 0.32}, "ground_state": {"method": "r²SCAN+rVV10", "program": "dft", "energy_above_hull_meV_per_atom": 43, "magnetic_order": "none"}, "notes_on_the_results": {"notes": ["The remaining notes are on the crystal's structure and ground state.", "The crystal's relaxation moved far from the starting structure."]}, "run_times": {"this_property": ["r²SCAN+rVV10 single point with band energies, 6 runs (12 atoms, 32 k-points): from 14 s (bands at 32 k-points) to 36 s (bands at 253 k-points) on 16 vCPUs (Intel Xeon), summing to 2.7 min.", "r²SCAN+rVV10 single point with band energies (12 atoms, 32 k-points, bands at 1 k-point): 20 s on 4 vCPUs (Intel Xeon).", "BoltzTraP2, band interpolation and Boltzmann transport (12 atoms, 3 bands, 702 irreducible k-points): 12 s on 4 vCPUs (AMD EPYC).", "Together these used 45 vCPU-minutes."]}}